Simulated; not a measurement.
{"film": "amorphous In–Ga–Zn oxide (In:Ga:Zn = 1:3:2)", "defect": "one added H", "method": "Plane-wave PAW DFT in VASP 6.6.1, with the potentials In_d, Ga_d_GW, Zn, O and H, at 450 eV, in a periodic amorphous cell of about 72 metal atoms, made self-consistent at the one k-point (¼, ¼, ¼). Each run begins with a rough one in PBEsol, which in a charged cell gives a BRMIX warning, as it starts from neutral atoms. Every run is a single point at a structure that r²SCAN relaxed in our DFT code, in a cell that a learned potential had quenched. A defect's structure is a minimum from a search about one site. It needn't be the lowest there, nor its charge the stable one. The cell has one defect for about 100 O, and a uniform background cancels any charge. Its O are matched to the perfect film's by the least movement, which also names any vacant site, and a distance from the defect is from the nearest of that site and its H. r²SCAN and LAK are meta-GGAs, and HSE06 is a screened hybrid. A shift is a core electron's binding energy, as XPS sees it, less its element's mean in the perfect cell. An initial-state shift has no hole, and is that of the depth of r²SCAN's 1s level, for the metals too. A shift with the hole comes from the cost in total energy of taking an electron from one atom's O 1s, In 3d, Ga 2p or Zn 2p shell and out of the cell, while the valence electrons relax, without spin, and the atoms and the other core electrons are held. That cost less the 1s level's depth is set against its mean over eight O, or two atoms of that metal, drawn at random from the perfect cell, and the difference is added to the initial-state shift. A defect's cell is aligned with the perfect one on the levels of the half of the atoms that lie furthest from the defect. The atoms described are any hydroxyl's O, the nearest metal to any H on metal and, where electrons are trapped, the nearby metal or pair of metals whose spheres gain most s electrons in r²SCAN. Beside an H, those must also match the metals that hold the electrons in our DFT code. If that leaves no O or no metal, the most changed one is added, which is that within 4 Å whose 1s level the defect moves most, up or down. In, Ga and Zn count as bonded to O within 2.65, 2.35 and 2.5 Å, and to H within 2.45, 2.2 and 2.25, and H to O within 1.3.", "film's_making": "The film is modelled by 8 cubic, periodic and stoichiometric cells of 168 atoms, with no surface and no hydrogen of their own. A learned potential cooled each from a melt, at 10 K/ps from 1,900 to 700 K, at no pressure. r²SCAN relaxed the cells to zero pressure, though a cube keeps a shear stress of about 1 GPa, and aged them: it put a vacancy (neutral, and +2) or a proton at each O, or a hydride beside each metal atom, relaxed, undid that and relaxed again, and kept any form that was over 0.04 eV lower with no O–O or metal–metal bond. A wider search can still find lower ones. A sputtered or ALD film isn't made so, and its structure may differ.", "known_errors": "An initial-state shift can have the wrong sign beside a defect: in our first 450 or so defects, r²SCAN's hole added 0.4 to 1.0 eV at a hydroxyl, and took 0.3 to 1.0 eV from a metal with trapped electrons, 0.2 ± 0.1 from a hydride's metal and 0.1 ± 0.2 from an O beside a vacancy. Beside a charged defect that was alone, with no free carriers, the shifts would be roughly 0.2 eV higher for each positive charge and lower for each negative one, which can be 100% of them, and that isn't added. The few drawn atoms leave the zero of the shifts with a hole unsure by about 0.04 eV, or 8% of a shift of 0.5 eV. In five defects' cells, a cutoff of 600 eV or four k-points moved r²SCAN's shifts by at most 0.01 eV, or 2% of their mean size. Between gases, such shifts were within about 5% of those of PySCF with all electrons, though each metal had only two or three gases. No larger cell was tried, and no second code has repeated a film.", "lab_check": "Against hydroxyls' measured O 1s shifts in eight crystalline hydroxides and oxyhydroxides, r²SCAN's were 14% (0.16 eV) off on average, mostly too small, which passes our bar of 25%. LAK's and HSE06's were 12% off. In amorphous InGaZnO₄, ZnGa₂O₄ and ZnAl₂O₄, seven separations of O 1s from a metal's line, less the same in that metal's own oxide, were 92% (0.23 eV) off in r²SCAN, which misses that bar, though the sources themselves scatter by 0.1 to 0.3 eV. The shifts of metal–metal bonds in GaSe and InSe had the right sign and were 33% too small, but are too few for a test. No shift at a vacancy or a hydride was checked.", "series": "XPS shifts: added H atoms in amorphous In–Ga–Zn oxide (In:Ga:Zn = 1:3:2)", "cell": {"name": "cell 7, site 116", "atoms_with_no_defect": "In12 Ga36 Zn24 O96", "side_Å": 12.93, "film's_density_g/cm³": 5.48}, "charge": "−1", "hydrogen_is": "a hydroxyl", "atoms_within_4_Å_of_the_defect_or_described_below,_by_their_numbers_in_this_cell,_xyz_in_Å": "H 168: 0.00 0.00 0.00; O 85: 0.39 0.80 0.38; Ga 26: -0.81 2.16 0.01; Zn 55: 1.74 0.14 1.82; O 119: -2.50 -1.17 0.57; O 157: 0.20 -2.30 -1.71; O 131: -2.52 1.43 -0.03; O 154: 2.79 -0.89 0.05; O 117: -1.46 0.01 -2.55; O 116: 0.76 -1.46 2.46; Zn 65: 1.98 -1.65 -1.54; In 4: -1.35 -1.70 2.40; O 103: -0.72 2.82 -1.72; O 98: -1.99 0.39 2.72; Zn 68: -3.10 -0.11 -1.50; Ga 46: -0.80 -1.56 -3.14; Ga 40: -3.34 0.34 1.38; In 11: 3.67 0.97 -0.16; Zn 56: -0.79 1.62 -3.37; O 163: 2.96 1.91 1.52; O 78: -0.94 3.49 1.33; In 10: -2.33 -2.71 4.76", "about_this_form": ["Its H is bonded as at charge +1, and metals nearby trap the two further electrons. Except in Ga-rich films with no In, such forms nearly always lie over their site's form at +1 in HSE06, even with the Fermi level at the conduction edge."], "atoms": [{"line": "O 1s of atom 85", "is": "a hydroxyl's O", "neighbours_(and_how_many_O_each_metal_has)": "Ga at 1.86 Å (4 O), Zn at 2.07 Å (5 O); H at 0.969 Å", "from_the_defect_Å": 0.97, "in_the_perfect_film": "Ga at 1.83 Å (4 O), Zn at 1.97 Å (4 O), In at 2.13 Å (5 O)", "moved_from_there_Å": 0.39, "initial-state_shift_in_r²SCAN_eV": 1.07, "of_which_the_change_from_the_perfect_film_eV": 1.05, "shift_with_the_hole_eV": {"r²SCAN": 1.88, "LAK": 2.01, "HSE06": 1.94}}, {"line": "In 3d of atom 4", "is": "a metal with a share of the trapped electrons", "neighbours": "O at 2.12, 2.15, 2.21 and 2.23 Å; nearest metal In at 2.74 Å", "from_the_defect_Å": 3.24, "in_the_perfect_film": "O at 2.08, 2.13, 2.13, 2.14 and 2.16 Å; nearest metal Ga at 2.97 Å", "moved_from_there_Å": 1.35, "s_electrons_gained_in_r²SCAN": 0.12, "initial-state_shift_in_r²SCAN_eV": -0.06, "of_which_the_change_from_the_perfect_film_eV": -0.21, "shift_with_the_hole_eV": {"r²SCAN": -0.62, "LAK": -0.65, "HSE06": -0.67}}, {"line": "In 3d of atom 10", "is": "a metal with a share of the trapped electrons", "neighbours": "O at 2.11, 2.22, 2.35, 2.45 and 2.49 Å; nearest metal In at 2.74 Å", "from_the_defect_Å": 5.95, "in_the_perfect_film": "O at 2.05, 2.05, 2.12, 2.30 and 2.32 Å; nearest metal Zn at 2.90 Å", "moved_from_there_Å": 0.11, "s_electrons_gained_in_r²SCAN": 0.12, "initial-state_shift_in_r²SCAN_eV": -0.15, "of_which_the_change_from_the_perfect_film_eV": -0.37, "shift_with_the_hole_eV": {"r²SCAN": -0.77, "LAK": -0.77, "HSE06": -0.86}}], "other_atoms_within_4_Å": {"columns": "the atom (and its neighbours), its distance from the defect in Å, its initial-state shift in r²SCAN, and the change in that from the perfect film, in eV", "rows": ["Ga 26 (4 O) 2.31 0.47 0.33", "Zn 55 (5 O, was 4 O) 2.52 0.49 0.18", "O 119 (InGa2Zn) 2.82 -0.22 -0.51", "O 157 (Ga2Zn) 2.88 0.40 -0.04", "O 131 (Ga2Zn2, was InGa2Zn) 2.90 0.10 0.24", "O 154 (InZn3, was InZn2) 2.93 0.34 0.26", "O 117 (GaZn2) 2.94 -0.17 0.06", "O 116 (In2Zn2) 2.95 0.14 -0.02", "Zn 65 (4 O) 3.00 0.35 0.12", "O 103 (Ga2Zn) 3.38 0.30 0.03", "O 98 (InGa2) 3.39 -0.27 -0.36", "Zn 68 (6 O, was 5 O) 3.45 -0.01 0.05", "Ga 46 (4 O) 3.59 -0.41 -0.07", "Ga 40 (5 O) 3.63 0.01 -0.10", "In 11 (4 O) 3.80 0.10 0.12", "Zn 56 (4 O) 3.82 0.00 0.10", "O 163 (InZn3) 3.84 -0.13 0.00", "O 78 (InGaZn2) 3.85 0.59 0.34"]}, "initial-state_shifts_in_r²SCAN_of_the_cell's_95_O_other_than_a_hydroxyl's": {"mean_change_from_the_perfect_film_of_the_10_within_4_Å_eV": 0.0, "greatest_eV": {"here": 0.83, "at_the_same_sites_in_the_perfect_film": 0.91}, "number_over_+0.8_eV": {"here": 2, "at_the_same_sites_in_the_perfect_film": 1}}, "rough_addition_to_the_shifts_beside_the_defect_if_it_were_alone,_with_no_background_or_free_carriers,_as_a_point_charge_in_the_film's_calculated_static_permittivity_eV": -0.24, "mean_seconds_for_one_hole_on_16_vCPUs,_with_the_last_two_starting_from_r²SCAN's_orbitals": {"the start in PBEsol": 321, "r²SCAN": 481, "LAK": 525, "HSE06": 3380}, "run_times": ["r²SCAN ground state, with core levels and field gradients, in VASP, 2 runs (168 to 169 atoms): 778 to 802 s each on 16 vCPUs (AMD EPYC, Intel Xeon).", "single points with a core hole in r²SCAN, then LAK, then HSE06, in VASP, 3 runs (169 atoms): 4,019 to 5,556 s each on 16 vCPUs (AMD EPYC).", "LAK ground state, with core levels and field gradients, in VASP (169 atoms): 842 s on 16 vCPUs (Intel Xeon).", "HSE06 ground state, with core levels and field gradients, in VASP (169 atoms): 5,812 s on 16 vCPUs (AMD EPYC)."]}